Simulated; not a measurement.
{"formula": "BaZr(BO3)2", "space_group": "R-3", "property": "point defect", "of": {"defect": "Al on Zr's site"}, "method": {"name": "r²SCAN supercell at one k-point, searched from several starting structures in PBEsol, relaxed in VASP, given its energies by single points in our DFT code, corrected for its size, and set against HSE06's band edges", "program": "VASP 6.6.1 for the supercells' structures, with our DFT code for their energies, our DFT code for the band edges and the permittivity, and pydefect 0.10.1 for the correction", "known_error": "Twenty-four acceptors' levels were 0.26 eV from measured ones on average, and mostly too deep, and localised holes were up to 0.8 eV too deep; formation energies were 0.5 eV off for Schottky and Frenkel pairs, nearly all in halides, and a like calculation of neutral oxygen vacancies was 0.8 eV off. All those tests but the oxygen vacancies' had VASP's energies for the supercells, and not our DFT code's. The cells weren't relaxed again in our DFT code, which would usually change the energies only slightly. A capture's relaxation and emission peak are more sensitive to that."}, "notes": ["Charges from +1 to −1 were calculated, in a supercell of 60 atoms whose images lie 9.7 Å apart. There, at one mean-value k-point, away from Γ, VASP relaxed nine defect structures with PBEsol, and then, with r²SCAN, the best at each charge that the defect held. A relaxation stops, often at its first step in the second functional, once it is predicted to gain under 4 meV more in the first or 8 meV in the second, and that gain is counted. One that runs out of steps may have up to 50 meV left. The size correction (after Kumagai and Oba) uses a static permittivity of 13.1 to 14.2 by axis.", "The remaining notes are on the crystal's structure and ground state.", "The gap in r²SCAN is typically 20 to 30% too narrow, by our tests."], "caution": "Some of these results are doubtful; see the notes after them.", "structure": {"cell": {"a": 5.182, "c": 16.957}, "sites": [["Ba", "3a", 0, 0, 0], ["Zr", "3b", 0, 0, 0.5], ["B", "6c", 0, 0, 0.2384], ["O", "18f", 0.0345, 0.4619, 0.9066]], "relaxed_in": "r²SCAN", "starting_structure": "a calculated one from the Alexandria database"}, "values": {"host_band_gap_eV": 6.05, "stable_charges": [0, -1], "further_charges_may_be_stable": true, "transition_levels": [{"charges": "0/-1", "above_valence_band_eV": 1.59, "below_conduction_band_eV": 4.47, "kind": "hole localised at the defect"}], "formation_energy_with_fermi_level_at_valence_band_top_eV": {"0": 1.48, "-1": 3.07}, "formation_energy_with_fermi_level_in_mid_gap_eV": 0.04, "growth_for_these_energies": {"favours_the_defect": "most", "chemical_potentials_from_elements_at_0_K_eV": {"Al": -6.64, "Zr": -9.22}, "in_equilibrium_with": ["O₂ gas at 1000 K and 1 bar", "solid Ba₇Al₆₄O₁₀₃ from the Materials Project", "solid Ba₆Al₄(B₆O₁₃)(B₆O₁₄)(BO₃)₂", "solid Ba₈Al₁₀O₅(BO₃)₁₂ from the Materials Project"]}, "unpaired_electrons": {"0": 1, "-1": 0}, "capture_of_a_carrier": {"charge_before": 0, "captures": "electron", "zero_phonon_line_eV": 4.47, "relaxation_energy_eV": 1.37, "mean_phonon_energy_meV": 87, "huang_rhys_factor": null, "classical_barrier_to_nonradiative_capture_eV": 1.75, "emission_peak_if_radiative_eV": 3.1, "emission_width_at_300_K_eV": 0.84}}, "ground_state": {"method": "r²SCAN", "program": "our DFT code", "energy_above_hull_meV_per_atom": 0, "magnetic_order": "none"}, "notes_on_the_results": {"notes": ["Aligned by the mean electrostatic potential, HSE06's valence-band top lies 0.81 eV below r²SCAN's, and its conduction-band bottom 0.36 eV above r²SCAN's, whose gap is 4.88 eV with the supercell's settings. Unless it is said below, a deep level stays put while those edges move, so its depth changes by that edge's shift.", "The formation energies and levels are from single points in our DFT code with r²SCAN, at the same k-point, on the structures that VASP relaxed: the perfect cell's and the defect's at charges of +1, 0 and −1, and also as the trapped hole distorts it. The elements' energies are our DFT code's too, as the chemical potentials are. The structures, the spins, the orbitals that decide which states count and the relaxation that follows a capture are VASP's. So are r²SCAN's own gap and band edges above, and the energy by which the perfect crystal traps a carrier, which therefore compares only roughly with the energies here.", "At the level (0/−1) the hole is localised on a single O (one with 1 Al, 1 B and 2 Ba neighbours). Its energy is taken from the orbital that it empties, in the distorted cell with that orbital filled, since r²SCAN would spread it out, and moves with the valence-band top from r²SCAN to HSE06. It isn't known whether the defect can turn positive, since no starting structure put a second hole into the first one's distortion.", "At a charge of −1, it has 6 O at 1.91 to 1.94 Å, where Zr had 6 O at 2.09 Å. At a charge of 0 the defect has the localised hole. 70% of its orbital is on one O, with 19% in all on two more O nearby. The first O's bond to B, of 1.36 Å, lengthens by 0.03 Å, its bond to Al, of 1.94 Å, lengthens by 0.21 Å, and its 2 bonds to Ba, of 2.76 to 3.26 Å, lengthen by between 0.10 and 0.27 Å.", "At a charge of 0 the defect can capture an electron from the conduction-band bottom, which frees 4.47 eV. The atoms then move, by 3.8 amu^½ Å in mass-weighted distance, and give 1.37 eV to phonons, so the emission peaks at 3.10 eV. Of that relaxation, 0.48 eV is the correction for the cell's size, mostly for the ions' polarisation beyond it. The motion and its forces are only those within the cell. By the forces that set off that motion, the phonons' mean energy is 87 meV, and so the Huang–Rhys factor is 16. That makes the band 0.82 eV wide at half its height in the cold, and 0.84 eV at 300 K. The two states' parabolas cross 1.7 eV up, which is the classical barrier to capture without light. Any error in HSE06's gap passes into these energies. Stiff modes rule the phonons' mean energy, and far softer ones the atoms' motion, so that Huang–Rhys factor can't be trusted. The electron is taken from its band's edge, though by this method it first traps itself in this crystal, by 0.72 eV, which would lower the zero-phonon line by as much. In our tests in GaN, this method's emission peaks were 0.15 to 0.9 eV too low.", "At a charge of +1, r²SCAN's own state would be stable. It is left out, since this method can't put a further hole's energy on the same footing as the trapped first one's, so the defect may well turn positive.", "These further numbers aren't settled. A state at a charge of +1 isn't counted, since this method can't put a further, loosely held hole on the same footing as the trapped first one. If it is counted, then by r²SCAN's own states, at +1, 0 and −1, without the trapped one, (+1/0) lies 0.89 eV above the valence-band top.", "By this method a hole also traps itself in the perfect crystal, by 0.74 eV, so no more than the rest of its depth binds it to the defect.", "O₂ is taken as no richer than at 1000 K and 1 bar, and all else is at 0 K. With the Fermi level less than 2.99 eV below the conduction-band bottom its energy is below zero, so it would form until it had pushed the Fermi level back.", "Only the nearest neighbours are listed, so longer bonds may be left out. HSE06 often makes so wide a gap too narrow, by a few tenths of an eV or, in the widest, by over 2 eV, so levels may lie further from one edge or both than is given, and one just inside the true gap may be missed. The edges' error also passes into the formation energies of charged states, and of those with a shallow or localised carrier.", "Another form of this crystal is 1 meV per atom lower, so this one may be unstable to a distortion that this supercell can't hold."]}, "run_times": {"this_property": ["Our DFT code, r²SCAN single point (10 atoms, 81 k-points): 5 s on 4 vCPUs (Intel Xeon).", "Our DFT code, HSE06 single point with band energies (10 atoms, 50 k-points, bands at 1 k-point): 13 s on 16 vCPUs (Intel Xeon).", "Our DFT code, r²SCAN single point with band energies (10 atoms, 196 k-points, bands at 4 k-points): 8 s on 4 vCPUs (Intel Xeon).", "Our DFT code, r²SCAN DFPT Γ-point phonons, permittivity and Born charges with their ground state (10 atoms, 81 k-points, further k-points of its own for the field's response): 11 s on 16 vCPUs (AMD EPYC).", "pydefect, finite-size charge corrections, 17 runs: 2 to 3 s each on 4 vCPUs (AMD EPYC), summing to 44 s.", "Our DFT code, r²SCAN single point, 5 runs (60 atoms, 1 k-point): from 10 s (charged cell) to 32 s (spin-polarised) on 4 vCPUs (Intel Xeon), summing to 83 s.", "Our DFT code, r²SCAN single point with band energies (10 atoms, 196 k-points, bands at 16 k-points): 7 s on 4 vCPUs (Intel Xeon).", "Its runs, timed or not, include those on the perfect crystal, and any on an element, but not those behind its hull of competing phases."]}}